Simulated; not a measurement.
{"formula": "Pd3Ag", "space_group": "Pmm2", "property": "Bader charges", "method": {"name": "r²SCAN, with Bader's analysis of the density", "program": "our DFT code", "known_error": "In our tests on over 100 crystals, our DFT code's and VASP's mean charges of an element differed by 0.01 e in the median, and by about 0.3 e at most, in perchlorates, where our DFT code's match a calculation with all the electrons."}, "notes": ["A Bader charge is not an oxidation state: in a salt it's usually smaller, and in an alloy it also counts how the atoms share the space.", "Our own script averages the atoms' charges, and gives any maximum of the density on a bond between two like atoms of a non-metal or metalloid to those atoms.", "Electrons between the atoms, as in an electride, count as an atom's unless the density has a maximum there."], "caution": "The crystal's structure or ground state is in some doubt; see the notes after the results.", "values": {"mean_charges_e": {"Pd": -0.05, "Ag": 0.16}, "mean_basin_volumes_Å3": {"Pd": 15.7, "Ag": 15.0}}, "structure": {"cell": {"a": 2.755, "b": 4.634, "c": 4.857}, "sites": [["Pd", "1a", 0, 0, 0], ["Pd", "1b", 0, 0.5, 0.3246], ["Pd", "1c", 0.5, 0, 0.4934], ["Ag", "1d", 0.5, 0.5, 0.8233]], "relaxed_in": "r²SCAN", "starting_structure": "a calculated one from the Alexandria database"}, "ground_state": {"method": "r²SCAN", "program": "our DFT code", "energy_above_hull_meV_per_atom": 32, "magnetic_order": "ferromagnetic", "kind_of_order_is_decided_in_this_method": false}, "notes_on_the_results": {"notes": ["The remaining notes are on the crystal's structure and ground state.", "Another structure of this formula, one built by analogy with a form of Pd₃Au, in space group Pm-3m, lies 22 meV per atom below the crystal.", "The magnetic order is undecided, since the lowest states are too close to rank with confidence. DFT often gives a metal weak moments that the real one lacks, so this one's may not be real."]}, "run_times": {"this_property": ["Our DFT code, r²SCAN single point with Bader charges (4 atoms, 3,360 k-points, spin-polarised): 2.1 min on 16 vCPUs (Intel Xeon)."]}}